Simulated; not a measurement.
{"formula": "Al(OH)2Br·2H2O", "space_group": "C2/c", "property": "spin–orbit splittings at the band edges", "method": {"name": "r²SCAN with spin–orbit coupling", "program": "dft", "known_error": "In our tests on 11 semiconductors with no atom heavier than tellurium, r²SCAN's split-off energies were typically 5% under the measured ones (in Carrier and Wei, arXiv:cond-mat/0403409), while its gaps are usually too narrow, and its spin splittings have had only one test against measurement (Sakano et al., arXiv:1205.3005)."}, "notes": ["The bands, and so the gap, were made self-consistent with spin–orbit coupling, with no atom moved.", "The crystal has an inversion, which with time reversal keeps every level twofold, so no band's spins are split.", "The remaining notes are on the crystal's structure and ground state.", "The gap in r²SCAN+rVV10 is typically 20 to 30% too narrow, by our tests."], "structure": {"cell": {"a": 9.068, "b": 13.168, "c": 5.142, "beta": 122.93}, "sites": [["Al", "4e", 0, 0.0502, 0.25], ["O", "8f", 0.1312, 0.0403, 0.6764], ["O", "8f", 0.1448, 0.1639, 0.2708], ["H", "8f", 0.0902, 0.2162, 0.1094], ["H", "8f", 0.2386, 0.0741, 0.8271], ["H", "8f", 0.2576, 0.1493, 0.2962], ["Br", "4e", 0, 0.6553, 0.25]], "relaxed_in": "r²SCAN+rVV10", "starting_structure": "a measured one from the Crystallography Open Database"}, "values": {"r²SCAN_gap_without_the_coupling_eV": 5.55, "r²SCAN_gap_with_the_coupling_eV": 5.44, "valence_top_at": "Γ", "conduction_bottom_at": "Γ", "valence_spin_splitting_meV": 0, "valence_spin_splitting_coefficient_α_eV_Å": 0, "conduction_spin_splitting_meV": 0, "conduction_spin_splitting_coefficient_α_eV_Å": 0}, "ground_state": {"method": "r²SCAN+rVV10", "program": "dft", "energy_above_hull_meV_per_atom": 3, "magnetic_order": "none"}, "notes_on_the_results": {"notes": ["Without the coupling, neither edge is a threefold level that lies clear of the other bands, so no split-off energy is given."]}, "run_times": {"this_property": ["r²SCAN single point (24 atoms, 45 k-points): 7 s on 4 vCPUs (AMD EPYC).", "r²SCAN single point (24 atoms, 160 k-points): 6 s on 16 vCPUs (AMD EPYC).", "r²SCAN single point with band energies (24 atoms, 45 k-points, bands at 94 k-points): 7 s on 16 vCPUs (AMD EPYC).", "r²SCAN single point with band energies, 2 runs (24 atoms, 45 k-points): 9 s (bands at 15 k-points) and 9 s (bands at 17 k-points) on 4 vCPUs (AMD EPYC).", "r²SCAN+SOC single point with band energies (24 atoms, 45 k-points, with a search for the band edges over many further k-points): 8 s on 16 vCPUs (AMD EPYC).", "Together these used 7.3 vCPU-minutes."]}}